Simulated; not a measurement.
{"formula": "Nb3Si", "space_group": "Pm-3n", "property": "surface energy and work function", "of": {"face": "(1 0 0)", "terminations": ["Nb, with Nb2Si at 1.27 Å beneath it as cut", "Nb2Si, with Nb at 1.27 Å beneath it as cut"]}, "method": {"name": "r²SCAN on a slab", "program": "dft", "known_error": "In our r²SCAN tests, work functions were 0.2 eV too low on average and up to 0.7 (37 faces of 16 crystals), and five elements' mean surface energies within 21% of measurement; compounds' are untested."}, "notes": ["The surface stress is rough: in our test on one face of a metal, it went from 0.8 to 1.9 N/m with the mesh and the thickness.", "The cut breaks 34.6 Nb–Nb (2.55 to 3.12 Å) and 23.1 Nb–Si (2.85 Å) bonds per nm², for the two new faces together.", "The slab's two sides differ, so its energy and stress are their means, and any pair of numbers is in the order of the terminations.", "The slab is bare and stoichiometric. A learned potential (PET-OMat) chose its cut and starting positions, from which r²SCAN relaxed it, with its middle held. A reconstruction may have been missed, and no other thickness was tried.", "The remaining notes are on the crystal's structure and ground state.", "A real form can lie above another if it is made at high pressure or temperature. DFT can also misrank two forms, as r²SCAN puts rutile above anatase, and hcp Co above bcc."], "caution": "The crystal's structure or ground state is in some doubt; see the notes after the results.", "values": {"mean_surface_energy_J_per_m2": 2.28, "work_function_eV": [3.59, 3.98], "mean_tensile_surface_stress_averaged_over_directions_N_per_m": 2.5, "outer_atoms_move_out_from_slab_middle_A": [{"Nb": -0.08}, {"Nb": -0.14, "Si": -0.17}]}, "structure": {"cell": {"a": 5.098}, "sites": [["Nb", "6c", 0.25, 0, 0.5], ["Si", "2a", 0, 0, 0]], "relaxed_in": "r²SCAN", "starting_structure": "a calculated one from the Materials Project", "slab": {"atoms": 24, "thickness_A": 15.3, "surface_cell": {"a": 5.1, "b": 5.1, "gamma": 90.0}}}, "ground_state": {"method": "r²SCAN", "program": "dft", "energy_above_hull_meV_per_atom": 84, "magnetic_order": "none"}, "notes_on_the_results": {"notes": ["Another cut of this face gives 2.27 J/m², as the mean of its two sides.", "Another cut of this face gives 2.3 J/m².", "The remaining notes are on the crystal's structure and ground state.", "Another structure of this formula, a measured one (COD 2106741) in space group P4_2/n, lies 74 meV per atom below the crystal."]}, "run_times": {"this_property": ["The learned potential PET-OMat, first guess at the structure, which DFT may not use (8 atoms): 10 s on 4 vCPUs (AMD EPYC).", "The learned potential PET-OMat, screening and relaxations of candidate slabs, 3 runs (at most 112 atoms): from 40 s (1 face) to 73 s (8 faces) on 16 vCPUs (AMD EPYC), summing to 2.7 min.", "r²SCAN relaxation in a fixed cell, 3 runs (cell with vacuum): from 24 s (40 atoms, 25 k-points, 7 steps) to 1.8 min (48 atoms, 24 k-points, 5 steps) on 16 vCPUs (AMD EPYC), summing to 2.7 min.", "r²SCAN relaxation in a fixed cell (24 atoms, 64 k-points, cell with vacuum, 6 steps): 2.1 min on 4 vCPUs (Intel Xeon 6975P-C).", "r²SCAN relaxation in a fixed cell, 2 runs (cell with vacuum): 4 s (24 atoms, 40 k-points, 5 steps) and 7 s (48 atoms, 32 k-points, 8 steps) on one H100 GPU.", "r²SCAN single point, 7 runs: from 24 s (8 atoms, 1,573 k-points) to 89 s (8 atoms, 1,792 k-points) on 4 vCPUs, summing to 7.5 min.", "r²SCAN single point, 5 runs: from 16 s (16 atoms, 832 k-points) to 1.9 min (48 atoms, 44 k-points, cell with vacuum) on 16 vCPUs, summing to 5.1 min.", "Together these used 3.4 vCPU-hours and 11 s of an H100.", "These runs were for 6 cuts of its faces together."]}}